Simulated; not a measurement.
{"formula": "CsPbVS4", "space_group": "P2_1/m", "property": "spin–orbit splittings at the band edges", "method": {"name": "r²SCAN with spin–orbit coupling", "program": "dft", "known_error": "In our tests on 11 semiconductors with no atom heavier than tellurium, r²SCAN's split-off energies were typically 5% under the measured ones (in Carrier and Wei, arXiv:cond-mat/0403409), while its gaps are usually too narrow, and its spin splittings have had only one test against measurement (Sakano et al., arXiv:1205.3005)."}, "notes": ["The bands, and so the gap, were made self-consistent with spin–orbit coupling, with no atom moved.", "The crystal has an inversion, which with time reversal keeps every level twofold, so no band's spins are split.", "Coordinates of k are in the reciprocal axes of the conventional cell."], "caution": "The crystal's structure or ground state is in some doubt; see the notes after the results.", "structure": {"cell": {"a": 6.702, "b": 6.858, "c": 9.245, "beta": 108.19}, "sites": [["Cs", "2e", 0.2172, 0.25, 0.4303], ["Pb", "2e", 0.255, 0.25, 0.9502], ["V", "2e", 0.6958, 0.25, 0.8221], ["S", "2e", 0.8882, 0.25, 0.6749], ["S", "2e", 0.891, 0.25, 0.0543], ["S", "4f", 0.5077, 0.5005, 0.2151]], "relaxed_in": "r²SCAN+rVV10", "starting_structure": "a calculated one from the Alexandria database"}, "values": {"r²SCAN_gap_without_the_coupling_eV": 1.82, "r²SCAN_gap_with_the_coupling_eV": 1.75, "valence_top_at": "near k = (0.5, 0.38, 0)", "conduction_bottom_at": "zone-boundary point k = (0.5, 0, −0.5)", "valence_spin_splitting_meV": 0, "valence_spin_splitting_coefficient_α_eV_Å": 0, "conduction_spin_splitting_meV": 0, "conduction_spin_splitting_coefficient_α_eV_Å": 0}, "ground_state": {"method": "r²SCAN+rVV10", "program": "dft", "energy_above_hull_meV_per_atom": 0, "magnetic_order": "none"}, "notes_on_the_results": {"notes": ["Without the coupling, neither edge is a threefold level that lies clear of the other bands, so no split-off energy is given.", "The remaining notes are on the crystal's structure and ground state.", "Spin–orbit coupling narrows the gap in r²SCAN+rVV10 little, if at all. In our tests on such compounds of Pb, Bi or Po, that gap was typically 20 to 30% narrower than HSE06's, which may itself be too wide."]}, "run_times": {"this_property": ["r²SCAN single point, 2 runs (14 atoms): 7 s (24 k-points) and 15 s (96 k-points) on 4 vCPUs (AMD EPYC).", "r²SCAN single point with band energies (14 atoms, 24 k-points, bands at 85 k-points): 20 s on 16 vCPUs (Intel Xeon).", "r²SCAN single point with band energies, 2 runs (14 atoms, 24 k-points): 7 s (bands at 10 k-points) and 11 s (bands at 32 k-points) on 4 vCPUs (AMD EPYC).", "r²SCAN+SOC single point with band energies (14 atoms, 24 k-points, with a search for the band edges over many further k-points): 23 s on 16 vCPUs (Intel Xeon).", "Together these used 14 vCPU-minutes."]}}